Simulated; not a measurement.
{"title": "Diffusion of Cu through hexagonal MoC, by Mo vacancies", "series": ["Cu in conducting carbides, on a metal's site", "Guests in hexagonal MoC, on the Mo site"], "method": "Plane-wave PAW DFT in our DFT code, in a neutral periodic cell of the ideal crystal, of fixed size, at 0 K, with no zero-point energy or spin–orbit coupling. The learned potential PET-OMat-S 1.0 proposed starting structures, and gives none of the values. r²SCAN relaxed them with quicker settings: a 2×2×2 k-mesh, a smearing of 0.2 eV, coarser grids, larger cores for a host's late metals, and plane waves that fade out around 390 eV. r²SCAN's energies are single points at those structures, on a 6×6×6 mesh (interpolated from a coarser one) with that cutoff at 450 eV and a search for lower electronic and magnetic states, and are extrapolated from a smearing of 0.1 eV to none. PBEsol, RPBE and optB86b-vdW gave single points on the coarse mesh, with spin only where r²SCAN has moments and with those structures stretched to each one's own lattice, and take r²SCAN's correction for the mesh. HSE06 did likewise at r²SCAN's lattice, for r²SCAN's lowest form and highest saddle alone, though a hybrid on so coarse a mesh is unreliable in a conductor.", "search": "The potential found 27 forms and tried 113 paths between them. r²SCAN then made 16 relaxations, screened the saddles that could matter by single points, and made 6 climbing-image elastic bands, from bent starts. No saddle's vibrations were calculated. The search allows one vacancy, within 5.1 Å of the guest, and at most one host atom on a wrong site, so it leaves out clusters of vacancies. This is diffusion through the perfect lattice, while in a real film grain boundaries are often much faster.", "definitions": "The migration barrier is the highest saddle of the lowest path found on which the guest can travel without end, over the defect's lowest form. The pair has to travel as a whole, so the vacancy must also get round the guest, or leave it and come back. A binding energy is positive where the two attract. The activation energies are the highest saddle over the lone guest on its site, with and without the cost of making the vacancy, and hold at low temperature while few guests are paired. But where a vacancy costs less than the binding energy, most guests on these sites are paired in equilibrium, so the one with equilibrium vacancies counts from the pair, and equals the migration barrier. Clusters aren't allowed for. A guest that prefers another sort of site has to pay that difference too. A removed host atom goes to a reservoir at either of two limits. Each is where the host meets that pure element (body-centred cubic Mo; diamond) or, if that comes first, where the other element's vacancies cost nothing. Each method has its own limits, which are named as in r²SCAN. These are outer bounds, which ignore antisites, the host's other compounds and any that the guest would form. A relaxation volume is by how much the defect would swell the crystal at a fixed shape (which the bulk modulus also assumes), and directions are on the conventional cell's three axes.", "known_errors": "Against measurements, the main method's activation energies with equilibrium vacancies, taken at a pure element's chemical potential or midway between the two and not at these records' narrower limits, were 51% off on average (2.25 eV, and at worst 101% too high, for Mo in MoSi₂) for 10 cases in TiC, ZrC, NbC, NiAl, MoSi₂, TiSi₂, CoSi₂ and TiN, and 9 were too high. That misses our mark for the values. The other functionals erred alike. The cell's size and the search's limits explain a part. The rest, which wasn't tested, is probably that real samples are off stoichiometry, and diffuse by clusters of defects or along boundaries. So diffusion in a real film may be many decades faster. The barrier wasn't checked apart from the other terms. In tests, a final mesh 1.6 times as dense moved 9 barriers by 0.01 eV on average (0.4% of their size, and 0.03 eV at most), and 21 vacancies' formation energies by 0.03 eV on average (1.4% of their size, and 0.13 eV at most). Cells of twice the size moved 14 barriers by 0.09 eV on average (3.0% of their size, and 0.39 eV at most), and 12 vacancies' formation energies by 0.07 eV on average (2.3% of their size, and 0.29 eV at most). VASP in our DFT code's place moved 7 barriers by 0.01 eV on average (0.3% of their size, and 0.02 eV at most), and 4 vacancies' formation energies by 0.01 eV on average (0.3% of their size, and 0.02 eV at most). The search can miss a lower path or form. Of 53 routes that a test searched again, twice as hard and with other potentials, 4 ended with a saddle or a resting form over 0.1 eV lower, and 2 with one that much higher, by up to 23% of the barrier. Binding energies are less sure in proportion. The denser mesh moved 7 of them by 0.03 eV on average (9% of their size, and 0.06 eV at most), and the larger cells moved 10 by 0.04 eV (10%, and 0.14 eV at most).", "host": {"name": "hexagonal MoC", "structure": "WC type", "space_group": "P-6m2 (187)", "r²SCAN lattice constants, Å": [2.912, 2.912, 2.817], "r²SCAN bulk modulus, GPa": 365, "supercell": "128 sites, at least 11.27 Å from their images", "formation energy, eV per atom": {"r²SCAN": -0.21, "PBEsol": -0.23, "RPBE": -0.18, "optB86b-vdW": -0.23}, "r²SCAN mean Bader charges, e": {"Mo": 1.34, "C": -1.34}, "r²SCAN chemical potentials, in eV from the pure elements'": {"Mo-rich": {"Mo": 0.0, "C": -0.43}, "C-rich": {"Mo": -0.43, "C": 0.0}}}, "values": {"migration barrier, eV": {"r²SCAN": 2.69, "PBEsol": 2.93, "RPBE": 2.71, "optB86b-vdW": 2.84, "HSE06": 2.66}, "vacancy's formation energy, eV": {"against pure Mo": {"r²SCAN": 5.99, "PBEsol": 6.28, "RPBE": 5.59, "optB86b-vdW": 6.09}, "Mo-rich": {"r²SCAN": 5.99, "PBEsol": 6.28, "RPBE": 5.59, "optB86b-vdW": 6.09}, "C-rich": {"r²SCAN": 5.56, "PBEsol": 5.83, "RPBE": 5.22, "optB86b-vdW": 5.64}}, "activation energy with equilibrium vacancies, eV": {"Mo-rich": {"r²SCAN": 8.13, "PBEsol": 8.72, "RPBE": 7.76, "optB86b-vdW": 8.43}, "C-rich": {"r²SCAN": 7.7, "PBEsol": 8.27, "RPBE": 7.39, "optB86b-vdW": 7.98}}, "binding energy of the lowest pair, eV": {"r²SCAN": 0.55, "PBEsol": 0.49, "RPBE": 0.53, "optB86b-vdW": 0.5}, "activation energy at a fixed concentration of vacancies, eV": {"r²SCAN": 2.13, "PBEsol": 2.44, "RPBE": 2.18, "optB86b-vdW": 2.34}, "r²SCAN binding energy of a pair 5.04 Å apart, partly with the quicker settings, eV": 0.14, "the path's highest hop that moves the guest": {"in which": "the guest moves 2.85 Å", "its top over the lowest pair, eV": {"r²SCAN": 1.54, "PBEsol": 1.65, "RPBE": 1.55, "optB86b-vdW": 1.6}}, "directions": "That barrier is for travel within the (0 0 1) plane or any equivalent. A vacancy that goes further than 5.1 Å from the guest wasn't tried, and might open more directions at that barrier.", "migration barrier in all three dimensions (an upper bound), eV": {"r²SCAN": 3.48, "PBEsol": 3.61, "RPBE": 3.38, "optB86b-vdW": 3.51}, "agreement": "r²SCAN, PBEsol, RPBE and optB86b-vdW put the migration barrier from 2.69 to 2.93 eV, a spread of 9% of r²SCAN's value."}, "rates": {"about": "Each is log₁₀ of a rate in s⁻¹, as ν exp(−E/kT) with that functional's energy. ν is 4.1 THz, the frequency in a sine-shaped well of the limiting hop's r²SCAN height, length and mass. That leaves out the entropy and the number of equivalent hops, which can add two or more decades, and an error of 0.1 eV is 0.75 decades at 400 °C.", "one pair's passages over the highest saddle": {"100 °C": {"r²SCAN": -23.7, "PBEsol": -27.0, "RPBE": -24.0, "optB86b-vdW": -25.8}, "400 °C": {"r²SCAN": -7.5, "PBEsol": -9.3, "RPBE": -7.7, "optB86b-vdW": -8.7}, "800 °C": {"r²SCAN": -0.0, "PBEsol": -1.1, "RPBE": -0.1, "optB86b-vdW": -0.7}}}, "the lowest form, in r²SCAN": {"form": "The guest is on a site of Mo, 0.44 Å from its centre. Empty site: Mo (2.4 Å from the guest).", "guest's nearest atoms' distances, Å": {"C": [2.08, 2.08, 2.08, 2.62, 2.62, 2.62]}, "guest's Bader charge, e": 0.54, "guest's Bader volume, Å³": 11.1, "guest's moment, μB": 0.0, "relaxation volume, Å³": -1.9, "atoms around the guest (x y z from it, Å)": "C -1.61 -0.93 -0.93; C 1.61 -0.93 -0.93; C 0.00 1.86 -0.93; C -1.55 -0.89 1.92; C 0.00 1.79 1.92; C 1.55 -0.89 1.92; Mo -1.46 -2.51 0.45; Mo 1.46 -2.51 0.45; Mo -1.44 2.52 0.45; Mo -2.90 -0.01 0.45; Mo 1.44 2.52 0.45; Mo 2.90 -0.01 0.45; Mo 0.00 0.00 3.19"}, "the highest saddle, in r²SCAN": {"on a hop in which": "an atom of Mo moves 2.77 Å", "that atom's nearest atoms' distances, Å": {"C": [1.92, 1.92, 2.47, 2.48], "Mo": [2.48]}, "guest's nearest atoms' distances, Å": {"C": [2.25, 2.25, 2.25, 2.25, 2.3, 2.3], "Mo": [2.78, 2.78, 2.82, 2.82, 2.87, 2.9, 2.9]}, "guest's Bader charge, e": 0.54, "guest's Bader volume, Å³": 10.3, "guest's moment, μB": 0.0, "relaxation volume, Å³": -0.4, "atoms around the guest (x y z from it, Å)": "C -1.45 -0.95 -1.44; C 0.10 1.73 -1.44; C -1.45 -0.95 1.44; C 0.10 1.73 1.44; C 1.49 -0.86 -1.53; C 1.49 -0.86 1.53; Mo 0.07 -0.04 -2.78; Mo 0.07 -0.04 2.78; Mo -1.34 2.48 0.00; Mo -2.82 -0.08 0.00; Mo 2.50 -1.41 0.00; Mo -1.32 -2.59 0.00; Mo 1.58 2.44 0.00"}, "path": {"about": "Energies here are r²SCAN's with the quicker settings, over form A, which is the lowest with the final ones. These hops can be repeated without end, and each round advances the guest by 2.52 Å along [1 -1 0] on average.", "forms": {"A": {"energy, eV": 0.0, "form": "The guest is on a site of Mo, 0.44 Å from its centre. Empty site: Mo (2.4 Å from the guest)."}, "B": {"energy, eV": 0.16, "form": "The guest is on a site of Mo, 0.08 Å from its centre. Empty site: Mo (2.9 Å from the guest)."}, "C": {"energy, eV": 2.08, "form": "The guest is on a site of Mo, 0.44 Å from its centre. Empty or shared sites: Mo (3.3 Å from the guest), Mo (3.3 Å from the guest). An atom of Mo (2.4 Å from the guest) lies off the sites, 1.96 Å from an atom of C."}}, "hops": [{"from": "B", "to": "C", "in which": "an atom of Mo moves 1.53 Å", "top, eV": 2.38}, {"from": "C", "to": "B", "in which": "an atom of Mo moves 1.53 Å", "top, eV": 2.38}, {"from": "B", "to": "B", "in which": "an atom of Mo moves 2.77 Å", "top, eV": 2.68}, {"from": "B", "to": "B", "in which": "the guest moves 2.85 Å", "top, eV": 1.51}]}, "run_times": ["r²SCAN relaxation of the perfect supercell, in our DFT code (128 atoms): 54 s on 16 vCPUs (AMD EPYC).", "r²SCAN single points at the full cutoff, on the fine mesh with a search for lower electronic states, and on the coarse mesh, in our DFT code, 7 runs (127 to 128 atoms): 450 to 935 s each on 16 vCPUs (AMD EPYC, Intel Xeon).", "single points in PBEsol, RPBE, optB86b-vdW, in our DFT code, 4 runs (127 to 128 atoms): 96 to 553 s each on 8 vCPUs (AMD EPYC, Intel Xeon).", "relaxations of a reference crystal or molecule in each functional, in our DFT code, 8 runs (1 to 8 atoms): 5 to 15 s each on 8 vCPUs (AMD EPYC).", "a search for forms and paths with the learned potential PET-OMat-S 1.0, which only proposes structures (127 atoms): 1,612 s on 8 vCPUs (AMD EPYC).", "a stretch of the search for the lowest path, which is many r²SCAN relaxations and elastic bands, in our DFT code, 2 runs (127 atoms): 666 to 2,958 s each on 16 vCPUs (AMD EPYC).", "single points in HSE06, in our DFT code (127 atoms): 48 s on one H200.", "a search for single sites' forms with the learned potential PET-OMat-S 1.0, which only proposes structures, 2 runs (127 to 128 atoms): 48 to 419 s each on 4 vCPUs (AMD EPYC, Intel Xeon).", "r²SCAN relaxations of one site, in our DFT code, 2 runs (127 to 128 atoms): 102 to 503 s each on 8 vCPUs (AMD EPYC)."]}